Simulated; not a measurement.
{"material": "CuZn(110) on N-ended Ta₂N(−12−11) (ε-Fe₂N structure)", "family": "metal films on conducting carbides and nitrides", "design": {"metal": "CuZn(110)", "substrate": "Ta2N(-12-11):N"}, "interface": "CuZn(110) on N-ended Ta₂N(−12−11) (ε-Fe₂N structure)", "metal_structure": "caesium chloride", "model": "A clean film on a clean face, at 0 K. It is strained to a common cell with at least six of its atoms to a layer, and never to a smaller one or a multiple of that, even where the two lattices match, so it usually meets the face at many different sites. The work of adhesion is the work to part them, or twice the metal's surface energy if that is less. The contact angle follows from it by the Young–Dupré equation.", "method": "r²SCAN+rVV10 with PAW at 450 eV, in the DFT code. The learned potential PET-MAD searched for the face's reconstruction and the film's placing, and DFT relaxed the lowest that it found, with the ceramic's lower half held and the film's outer layers rigid. There is no dipole correction. Each material's crystal and surface energy, and an insulator's band edges, were calculated once beforehand, and aren't among this design's timed runs.", "check_against_measurements": {"summary": "The work of adhesion was compared with published wetting, mostly read at second hand (Samsonov 1980, Xiao 1996, Nicholas 1998, Frage 2002, and others). Nearly all is of liquid drops, whose works were divided by 0.78, the median ratio of the liquids' measured tensions to the calculated surface energies. Only six pairs on these crystals were scored, too few for a verdict. Changes between Ag, Cu, Co and Ni on TiN were 0.89 J/m² off, against 1.68 for predicting none. The one change of substrate was 2.7 J/m² off, against a single doubtful angle for Co on ZrN, so the least change is supported only for a change of metal. On TiN and TiC, Ag, Cu, Co and Sn came out 0.5 to 1.2 J/m² too high. Pairs that reacted in the laboratory or were disputed were left out, though some are allowed here, such as Co on TiC. The angle was not scored, and the height is unchecked. Those six are all on the rock salt structure. Two that were found later, Cu on Mo₂C and Ag on Ti₂SnC, were missed by 0.1 and 0.2 J/m². The second was calculated to wet fully, so its value is just twice silver's surface energy. The other structures are unchecked, as are films of Sb, Bi and compounds.", "properties": {"work of adhesion": {"bar": "missed, with an error in a change of 1.30 J/m² where at most 0.45 was allowed, on 4 independent changes where 8 were needed", "least_change_taken_as_resolved": "1.5 J/m²"}}}, "known_limit": "The work to part is the strained film's, while the metal's surface energy is the unstrained one. The contact angle, the cap on the work of adhesion and any interface energy therefore mix the two, and may be biased where the strain changes the film's area by over 5%, as it does in this cell. The size of that bias wasn't calculated.", "warnings": ["This face's ending names its highest atoms, or an ionic crystal's highest cation, which needn't make up its whole outer plane.", "The film is perfectly ordered, and none of its elements is let gather at a face. Its contact angle is only formal."], "work_of_adhesion_J_per_m2": 2.63, "work_to_part_J_per_m2": 2.63, "work_to_part_before_sides_relax_J_per_m2": 3.2, "work_to_part_by_PET_MAD_J_per_m2": 2.32, "given_back_as_sides_relax_J_per_m2": {"film": 0.21, "ceramic": 0.37}, "contact_angle_degrees": 51, "metal_surface_energy_J_per_m2": 1.61, "ceramic_surface_energy_mean_of_both_faces_J_per_m2": 2.78, "first_layer_above_highest_ceramic_atom_angstrom": 1.4, "first_layer_to_nearest_ceramic_atom": {"Cu–Ta": {"least_angstrom": 2.64, "mean_angstrom": 2.8, "film_atoms": 8, "film_atoms_near_the_least": 7, "near_means_within_angstrom": 0.35}, "Cu–N": {"least_angstrom": 1.95, "mean_angstrom": 2.66, "film_atoms": 8, "film_atoms_near_the_least": 3, "near_means_within_angstrom": 0.35}, "Zn–Ta": {"least_angstrom": 2.62, "mean_angstrom": 2.74, "film_atoms": 8, "film_atoms_near_the_least": 8, "near_means_within_angstrom": 0.35}, "Zn–N": {"least_angstrom": 2.12, "mean_angstrom": 2.87, "film_atoms": 8, "film_atoms_near_the_least": 2, "near_means_within_angstrom": 0.35}}, "in_the_top_angstrom_of_a_cell_of_the_bare_face": "3 N and 2 Ta", "area_angstrom2": 102.1, "film_principal_strains": [0.0601, 0.008], "angle_as_laid_between_film_shortest_in_plane_bond_and_face_shortest_repeat_degrees": 9.6, "k_mesh": [4, 2, 1], "crystals": ["Ta₂N is indexed in P-31m, with a = 5.279 Å, c = 4.921 Å, as DFT relaxed it. It started from the Materials Project's entry mp-1079438, which PET-MAD relaxed first.", "CuZn is indexed in Pm-3m, with a = 2.906 Å, as DFT relaxed it. It started from the Crystallography Open Database's entry 9008814, which PET-MAD relaxed first."], "structure_relaxed_by_PET_MAD": {"cell_angstrom": [[7.217, 0.0, 0.0], [2.849, 14.149, 0.0], [0.0, 0.0, 26.793]], "elements": ["Ta", "Ta", "Ta", "Ta", "Ta", "Ta", "N", "N", "N", "N", "Ta", "Ta", "Ta", "Ta", "Ta", "Ta", "N", "N", "Ta", "Ta", "Ta", "Ta", "Ta", "Ta", "N", "N", "N", "N", "Ta", "Ta", "Ta", "Ta", "Ta", "Ta", "N", "N", "Ta", "Ta", "Ta", "Ta", "Ta", "Ta", "N", "N", "N", "N", "Ta", "Ta", "Ta", "Ta", "Ta", "Ta", "N", "N", "Ta", "Ta", "Ta", "Ta", "Ta", "Ta", "N", "N", "N", "N", "Ta", "Ta", "Ta", "Ta", "Ta", "Ta", "N", "N", "Zn", "Zn", "Zn", "Zn", "Zn", "Zn", "Zn", "Zn", "Cu", "Cu", "Cu", "Cu", "Cu", "Cu", "Cu", "Cu", "Zn", "Zn", "Zn", "Zn", "Zn", "Zn", "Zn", "Zn", "Cu", "Cu", "Cu", "Cu", "Cu", "Cu", "Cu", "Cu", "Zn", "Zn", "Zn", "Zn", "Zn", "Zn", "Zn", "Zn", "Cu", "Cu", "Cu", "Cu", "Cu", "Cu", "Cu", "Cu", "Zn", "Zn", "Zn", "Zn", "Zn", "Zn", "Zn", "Zn", "Cu", "Cu", "Cu", "Cu", "Cu", "Cu", "Cu", "Cu"], "positions_angstrom": [[1.958, 1.602, 5.676], [3.382, 8.676, 5.676], [7.266, 3.865, 5.649], [8.69, 10.94, 5.649], [5.224, 6.359, 5.649], [6.648, 13.434, 5.649], [7.007, 1.796, 5.5], [8.431, 8.871, 5.5], [3.145, 6.513, 5.501], [4.569, 13.588, 5.501], [2.906, 4.387, 5.88], [4.33, 11.462, 5.88], [4.875, 1.981, 5.88], [6.3, 9.056, 5.88], [8.278, 6.776, 5.95], [9.702, 13.851, 5.95], [6.759, 5.533, 6.813], [8.183, 12.608, 6.813], [5.252, 4.3, 7.81], [6.677, 11.374, 7.81], [7.16, 1.908, 7.843], [8.584, 8.983, 7.843], [3.284, 6.642, 7.844], [4.708, 13.716, 7.844], [3.113, 4.486, 7.971], [4.538, 11.561, 7.971], [5.013, 2.166, 7.97], [6.437, 9.24, 7.97], [4.836, 0.018, 8.198], [6.26, 7.093, 8.198], [0.973, 4.736, 8.197], [2.398, 11.811, 8.197], [2.894, 2.368, 8.208], [4.318, 9.442, 8.208], [1.424, 1.166, 9.18], [2.849, 8.241, 9.18], [8.584, 7.02, 10.187], [10.01, 14.102, 10.179], [3.292, 4.655, 10.181], [4.76, 11.752, 10.168], [5.221, 2.337, 10.185], [6.667, 9.402, 10.162], [5.042, 0.198, 10.397], [6.45, 7.266, 10.372], [1.159, 4.889, 10.405], [2.623, 11.97, 10.378], [0.927, 2.76, 10.495], [2.38, 9.846, 10.483], [2.909, 0.374, 10.483], [4.316, 7.458, 10.489], [6.237, 5.124, 10.627], [7.698, 12.204, 10.608], [4.726, 3.907, 11.609], [6.189, 10.962, 11.564], [3.219, 2.673, 12.535], [4.684, 9.728, 12.446], [5.198, 0.372, 12.597], [6.586, 7.437, 12.546], [1.308, 4.984, 12.612], [2.849, 12.081, 12.535], [1.107, 2.82, 12.611], [2.595, 9.965, 12.659], [3.061, 0.564, 12.581], [4.439, 7.665, 12.672], [4.193, 5.6, 12.822], [5.799, 12.612, 12.888], [6.25, 3.056, 12.847], [7.736, 10.207, 12.827], [0.982, 0.717, 12.842], [2.308, 7.875, 12.827], [8.098, 6.661, 13.674], [9.582, 13.666, 13.685], [12.07, 4.736, 15.229], [9.297, 1.571, 15.306], [11.959, 10.658, 15.03], [9.618, 6.519, 15.169], [14.464, 3.528, 15.336], [14.276, 13.88, 15.2], [9.421, 12.23, 15.276], [14.26, 8.781, 15.109], [14.011, 6.067, 15.024], [11.761, 2.254, 14.958], [14.333, 11.34, 15.129], [11.847, 7.753, 14.962], [9.777, 3.998, 14.966], [6.701, 0.956, 15.133], [11.825, 13.173, 15.219], [9.559, 9.607, 15.143], [13.285, 7.241, 17.128], [10.831, 3.581, 17.198], [13.372, 12.461, 17.2], [10.959, 8.91, 17.109], [8.448, 5.357, 17.114], [13.106, 1.952, 17.202], [11.001, 14.26, 17.238], [15.74, 10.657, 17.204], [13.273, 4.637, 17.315], [10.726, 1.005, 17.27], [13.334, 9.892, 17.211], [10.921, 6.255, 17.201], [8.422, 2.787, 17.32], [15.809, 13.476, 17.228], [10.972, 11.595, 17.18], [8.543, 8.011, 17.136], [11.814, 5.139, 19.238], [9.298, 1.602, 19.238], [11.98, 10.445, 19.238], [9.464, 6.908, 19.238], [14.164, 3.37, 19.238], [14.496, 13.982, 19.238], [9.63, 12.214, 19.238], [14.33, 8.676, 19.238], [14.247, 6.023, 19.238], [11.731, 2.486, 19.238], [14.414, 11.329, 19.238], [11.897, 7.792, 19.238], [9.381, 4.255, 19.238], [6.864, 0.717, 19.238], [12.063, 13.098, 19.238], [9.547, 9.561, 19.238], [13.072, 6.908, 21.293], [10.556, 3.37, 21.293], [13.238, 12.214, 21.293], [10.722, 8.676, 21.293], [8.206, 5.139, 21.293], [12.906, 1.602, 21.293], [10.888, 13.982, 21.293], [15.588, 10.445, 21.293], [12.989, 4.255, 21.293], [10.473, 0.717, 21.293], [13.155, 9.561, 21.293], [10.639, 6.023, 21.293], [8.123, 2.486, 21.293], [15.672, 13.098, 21.293], [10.805, 11.329, 21.293], [8.289, 7.792, 21.293]]}, "structure_relaxed_by_DFT": {"cell_angstrom": [[7.217, 0.0, 0.0], [2.849, 14.149, 0.0], [0.0, 0.0, 26.793]], "elements": ["Ta", "Ta", "Ta", "Ta", "Ta", "Ta", "N", "N", "N", "N", "Ta", "Ta", "Ta", "Ta", "Ta", "Ta", "N", "N", "Ta", "Ta", "Ta", "Ta", "Ta", "Ta", "N", "N", "N", "N", "Ta", "Ta", "Ta", "Ta", "Ta", "Ta", "N", "N", "Ta", "Ta", "Ta", "Ta", "Ta", "Ta", "N", "N", "N", "N", "Ta", "Ta", "Ta", "Ta", "Ta", "Ta", "N", "N", "Ta", "Ta", "Ta", "Ta", "Ta", "Ta", "N", "N", "N", "N", "Ta", "Ta", "Ta", "Ta", "Ta", "Ta", "N", "N", "Zn", "Zn", "Zn", "Zn", "Zn", "Zn", "Zn", "Zn", "Cu", "Cu", "Cu", "Cu", "Cu", "Cu", "Cu", "Cu", "Zn", "Zn", "Zn", "Zn", "Zn", "Zn", "Zn", "Zn", "Cu", "Cu", "Cu", "Cu", "Cu", "Cu", "Cu", "Cu", "Zn", "Zn", "Zn", "Zn", "Zn", "Zn", "Zn", "Zn", "Cu", "Cu", "Cu", "Cu", "Cu", "Cu", "Cu", "Cu", "Zn", "Zn", "Zn", "Zn", "Zn", "Zn", "Zn", "Zn", "Cu", "Cu", "Cu", "Cu", "Cu", "Cu", "Cu", "Cu"], "positions_angstrom": [[1.958, 1.602, 5.676], [3.382, 8.676, 5.676], [7.266, 3.865, 5.649], [8.69, 10.94, 5.649], [5.224, 6.359, 5.649], [6.648, 13.434, 5.649], [7.007, 1.796, 5.5], [8.431, 8.871, 5.5], [3.145, 6.513, 5.501], [4.569, 13.588, 5.501], [2.906, 4.387, 5.88], [4.33, 11.462, 5.88], [4.875, 1.981, 5.88], [6.3, 9.056, 5.88], [8.278, 6.776, 5.95], [9.702, 13.851, 5.95], [6.759, 5.533, 6.813], [8.183, 12.608, 6.813], [5.252, 4.3, 7.81], [6.677, 11.374, 7.81], [7.16, 1.908, 7.843], [8.584, 8.983, 7.843], [3.284, 6.642, 7.844], [4.708, 13.716, 7.844], [3.113, 4.486, 7.971], [4.538, 11.561, 7.971], [5.013, 2.166, 7.97], [6.437, 9.24, 7.97], [4.836, 0.018, 8.198], [6.26, 7.093, 8.198], [0.973, 4.736, 8.197], [2.398, 11.811, 8.197], [2.894, 2.368, 8.208], [4.318, 9.442, 8.208], [1.424, 1.166, 9.18], [2.849, 8.241, 9.18], [8.585, 7.023, 10.175], [10.017, 14.105, 10.177], [3.296, 4.663, 10.163], [4.765, 11.761, 10.15], [5.237, 2.33, 10.172], [6.674, 9.4, 10.143], [5.056, 0.18, 10.383], [6.465, 7.25, 10.367], [1.149, 4.907, 10.383], [2.606, 11.986, 10.361], [0.942, 2.76, 10.484], [2.392, 9.851, 10.476], [2.913, 0.382, 10.483], [4.325, 7.486, 10.486], [6.227, 5.121, 10.572], [7.688, 12.192, 10.548], [4.726, 3.902, 11.59], [6.196, 10.96, 11.55], [3.207, 2.656, 12.502], [4.684, 9.714, 12.415], [5.203, 0.361, 12.57], [6.61, 7.413, 12.522], [1.315, 4.99, 12.56], [2.851, 12.094, 12.509], [1.11, 2.835, 12.573], [2.593, 9.986, 12.611], [3.082, 0.557, 12.555], [4.465, 7.655, 12.66], [4.147, 5.593, 12.779], [5.792, 12.602, 12.864], [6.252, 3.008, 12.797], [7.728, 10.166, 12.789], [0.985, 0.692, 12.826], [2.303, 7.873, 12.794], [8.09, 6.64, 13.66], [9.564, 13.642, 13.679], [12.126, 4.812, 15.163], [9.3, 1.618, 15.213], [11.924, 10.666, 14.98], [9.611, 6.576, 15.145], [14.463, 3.537, 15.267], [14.287, 13.915, 15.161], [9.443, 12.234, 15.252], [14.232, 8.823, 15.064], [14.112, 6.129, 15.108], [11.774, 2.275, 14.881], [14.33, 11.403, 15.034], [11.784, 7.852, 14.853], [9.839, 4.057, 14.855], [6.702, 0.948, 15.088], [11.85, 13.192, 15.171], [9.554, 9.524, 15.09], [13.202, 7.28, 17.064], [10.832, 3.574, 17.097], [13.353, 12.447, 17.127], [10.902, 8.88, 17.073], [8.458, 5.314, 17.034], [13.082, 1.975, 17.126], [10.979, 14.266, 17.155], [15.698, 10.634, 17.107], [13.273, 4.672, 17.246], [10.686, 0.996, 17.192], [13.281, 9.896, 17.134], [10.895, 6.216, 17.138], [8.408, 2.766, 17.241], [15.781, 13.486, 17.157], [10.955, 11.572, 17.12], [8.481, 7.979, 17.071], [11.803, 5.148, 19.149], [9.286, 1.61, 19.149], [11.969, 10.454, 19.149], [9.452, 6.916, 19.149], [14.153, 3.379, 19.149], [14.485, 13.991, 19.149], [9.619, 12.222, 19.149], [14.319, 8.685, 19.149], [14.236, 6.032, 19.149], [11.72, 2.494, 19.149], [14.402, 11.338, 19.149], [11.886, 7.8, 19.149], [9.369, 4.263, 19.149], [6.853, 0.726, 19.149], [12.052, 13.106, 19.149], [9.536, 9.569, 19.149], [13.061, 6.916, 21.204], [10.544, 3.379, 21.204], [13.227, 12.222, 21.204], [10.711, 8.685, 21.204], [8.194, 5.148, 21.204], [12.894, 1.61, 21.204], [10.877, 13.991, 21.204], [15.577, 10.454, 21.204], [12.978, 4.263, 21.204], [10.461, 0.726, 21.204], [13.144, 9.569, 21.204], [10.628, 6.032, 21.204], [8.111, 2.494, 21.204], [15.66, 13.106, 21.204], [10.794, 11.338, 21.204], [8.278, 7.8, 21.204]]}, "run_times": ["search of a film's placings with PET-MAD (136 atoms): 149 s on 16 vCPUs (AMD EPYC).", "r²SCAN+rVV10 relaxation of a slab, 5 runs (64 to 136 atoms): 122 to 535 s each on 16 vCPUs (AMD EPYC, Intel Xeon)."]}